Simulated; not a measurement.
{"formula": "Y11Nb3O24", "space_group": "P1", "property": "electronic permittivity and Born charges", "method": {"name": "HSE06 perturbation theory, with the ions held, on the structure from r²SCAN", "program": "dft", "known_error": "In our tests of HSE06 on 19 crystals without moments, the electronic permittivity was typically 2% from the measured one, and at worst 35% too low."}, "notes": ["The indices and the reflectance, at normal incidence, hold well below the gap and above the vibrations, and the polarisability is by Clausius and Mossotti's relation. A single permittivity is a mean over directions, and the single index and the reflectance follow from the mean electronic permittivity. The principal indices are listed lowest first, and the birefringence is their spread.", "Tensors have x along a and y in the plane of a and b, and a Born tensor is that of the atom at its site's listed position, with a row for each direction of the field. An element's sites are numbered in the structure's order.", "The structure's stability wasn't tested in HSE06.", "The remaining notes are on the crystal's structure and ground state.", "In a wide-gap oxide of Ti, V, Nb, Ta, Mo or W, the gap in r²SCAN is typically 0 to 15% below the measured edge of absorption, by our tests."], "values": {"electronic_permittivity": 4.02, "refractive_index": 2.01, "principal_refractive_indices": [1.97, 2.021, 2.025], "birefringence": 0.055, "reflectance_below_the_gap": 0.112, "electronic_polarisability_Å3_per_formula_unit": 60.9, "electronic_permittivity_tensor": [[4.05, -0.05, -0.07], [-0.05, 4.03, -0.08], [-0.07, -0.08, 3.99]], "born_charges_e": [{"site": "Y1", "mean": 3.87, "tensor": [[3.6, 0.01, -0.24], [-0.21, 3.88, 0.15], [0.02, -0.04, 4.15]]}, {"site": "Y2", "mean": 3.8, "tensor": [[4.05, -0.13, -0.21], [-0.05, 3.75, -0.4], [0.08, -0.28, 3.61]]}, {"site": "Y3", "mean": 3.75, "tensor": [[3.94, 0.2, -0.32], [0.1, 4.16, -0.35], [-0.21, -0.36, 3.14]]}, {"site": "Y4", "mean": 3.83, "tensor": [[3.64, 0.08, 0.21], [-0.11, 3.84, -0.03], [0.05, 0.27, 4.0]]}, {"site": "Y5", "mean": 3.81, "tensor": [[4.24, 0.03, 0.22], [-0.03, 3.58, 0.31], [-0.12, -0.23, 3.59]]}, {"site": "Y6", "mean": 3.8, "tensor": [[3.14, 0.26, 0.19], [-0.1, 3.85, 0.01], [0.15, 0.28, 4.42]]}, {"site": "Y7", "mean": 3.85, "tensor": [[3.45, -0.01, 0.06], [0.2, 4.33, -0.24], [0.43, -0.32, 3.78]]}, {"site": "Y8", "mean": 3.85, "tensor": [[3.92, 0.04, -0.3], [0.14, 3.95, 0], [0.01, -0.29, 3.7]]}, {"site": "Y9", "mean": 3.85, "tensor": [[3.75, 0.18, 0.13], [0, 3.41, 0.1], [0.06, 0.21, 4.39]]}, {"site": "Y10", "mean": 3.85, "tensor": [[4.34, -0.25, -0.01], [-0.16, 3.84, 0.32], [-0.27, 0.15, 3.38]]}, {"site": "Y11", "mean": 3.85, "tensor": [[4.22, -0.18, 0.05], [-0.12, 3.59, 0.21], [-0.1, -0.04, 3.74]]}, {"site": "Nb1", "mean": 6.38, "tensor": [[6.3, -0.71, -0.58], [-0.35, 6.32, -1.23], [-0.7, -0.6, 6.54]]}, {"site": "Nb2", "mean": 5.86, "tensor": [[6.87, -0.16, 0], [0.06, 5.46, 0.15], [-0.29, -0.21, 5.25]]}, {"site": "Nb3", "mean": 6.69, "tensor": [[6.37, -0.51, -0.62], [-0.45, 7.18, -0.69], [-0.51, -0.08, 6.52]]}, {"site": "O1", "mean": -2.6, "tensor": [[-2.47, -0.72, 0.36], [-0.83, -3.13, 0.86], [0.29, 0.58, -2.21]]}, {"site": "O2", "mean": -2.56, "tensor": [[-2.4, 0.33, -0.01], [0.26, -2.7, 0.26], [-0.07, 0.25, -2.59]]}, {"site": "O3", "mean": -2.52, "tensor": [[-2.44, -0.15, 0.32], [0.08, -2.28, 0.23], [0.35, 0.3, -2.83]]}, {"site": "O4", "mean": -2.52, "tensor": [[-2.54, -0.2, 0.14], [-0.02, -2.34, 0.26], [0.24, 0.23, -2.69]]}, {"site": "O5", "mean": -2.56, "tensor": [[-2.5, -1.1, 0.37], [-0.96, -3.05, 0.83], [0.35, 0.93, -2.11]]}, {"site": "O6", "mean": -2.5, "tensor": [[-2.64, 1.15, -0.17], [0.97, -3.03, 0.16], [-0.25, 0.19, -1.84]]}, {"site": "O7", "mean": -2.48, "tensor": [[-2.03, -0.32, 0.74], [-0.23, -2.03, 0.03], [0.82, 0.14, -3.37]]}, {"site": "O8", "mean": -2.46, "tensor": [[-2.74, -0.27, -0.32], [-0.38, -2.42, -0.51], [-0.18, -0.35, -2.22]]}, {"site": "O9", "mean": -2.6, "tensor": [[-3.28, 0.85, -0.51], [0.82, -2.41, 0.29], [-0.55, 0.15, -2.1]]}, {"site": "O10", "mean": -2.58, "tensor": [[-3.27, 0.76, -0.63], [0.69, -2.38, 0.29], [-0.62, 0.2, -2.1]]}, {"site": "O11", "mean": -2.52, "tensor": [[-2.52, 0.23, 0.13], [0.15, -2.63, -0.19], [0.24, -0.02, -2.4]]}, {"site": "O12", "mean": -2.62, "tensor": [[-1.91, -0.03, 0.26], [0.06, -2.53, -0.97], [0.35, -0.89, -3.41]]}, {"site": "O13", "mean": -2.69, "tensor": [[-2.96, -1.56, 0.11], [-1.48, -3.34, 0.53], [0.07, 0.49, -1.78]]}, {"site": "O14", "mean": -2.52, "tensor": [[-2.34, 0.2, 0], [0.02, -2.68, -0.01], [-0.15, 0.12, -2.55]]}, {"site": "O15", "mean": -2.47, "tensor": [[-2.32, 0.16, 0.79], [0.23, -1.93, -0.28], [0.78, -0.36, -3.16]]}, {"site": "O16", "mean": -2.51, "tensor": [[-2.75, 0.37, -0.18], [0.56, -2.35, 0.41], [-0.17, 0.36, -2.43]]}, {"site": "O17", "mean": -2.54, "tensor": [[-2.37, 0.19, -0.13], [0.16, -2.63, 0.16], [-0.18, 0.11, -2.61]]}, {"site": "O18", "mean": -2.58, "tensor": [[-2.46, -0.86, 0.47], [-0.86, -3.08, 0.94], [0.29, 0.63, -2.19]]}, {"site": "O19", "mean": -2.57, "tensor": [[-2.02, 0.06, 0.27], [0.1, -2.46, -0.87], [0.36, -0.97, -3.23]]}, {"site": "O20", "mean": -2.52, "tensor": [[-2.53, 0.22, 0.35], [0.26, -2.58, -0.25], [0.3, 0.04, -2.45]]}, {"site": "O21", "mean": -2.62, "tensor": [[-3.45, 0.82, -0.63], [0.68, -2.27, 0.19], [-0.7, 0.23, -2.14]]}, {"site": "O22", "mean": -2.51, "tensor": [[-3.44, 0.72, -0.85], [0.54, -1.97, 0.23], [-0.84, 0.25, -2.13]]}, {"site": "O23", "mean": -2.55, "tensor": [[-2.65, 0.2, 0.19], [0.19, -2.67, -0.17], [0.21, -0.07, -2.32]]}, {"site": "O24", "mean": -2.46, "tensor": [[-1.8, 0.09, 0.35], [0.06, -2.25, -0.76], [0.43, -1.0, -3.33]]}]}, "structure": {"cell": {"a": 8.298, "b": 8.341, "c": 8.4, "alpha": 70.84, "beta": 72.43, "gamma": 71.55}, "sites": [["Y", "1a", 0, 0, 0], ["Y", "1a", 0.0204, 0.8065, 0.6688], ["Y", "1a", 0.1928, 0.3597, 0.8846], ["Y", "1a", 0.2224, 0.1716, 0.547], ["Y", "1a", 0.3222, 0.9756, 0.2096], ["Y", "1a", 0.4964, 0.4984, 0.4829], ["Y", "1a", 0.5272, 0.3044, 0.1543], ["Y", "1a", 0.6888, 0.8657, 0.3792], ["Y", "1a", 0.715, 0.6658, 0.0452], ["Y", "1a", 0.8331, 0.4644, 0.6923], ["Y", "1a", 0.8868, 0.1964, 0.3512], ["Nb", "1a", 0.1001, 0.5956, 0.2815], ["Nb", "1a", 0.4001, 0.6835, 0.8271], ["Nb", "1a", 0.6059, 0.0815, 0.7666], ["O", "1a", 0.0108, 0.3782, 0.4073], ["O", "1a", 0.034, 0.2408, 0.7827], ["O", "1a", 0.0963, 0.1706, 0.1104], ["O", "1a", 0.1175, 0.0065, 0.4537], ["O", "1a", 0.1865, 0.802, 0.1727], ["O", "1a", 0.2107, 0.8894, 0.7831], ["O", "1a", 0.2713, 0.5255, 0.0262], ["O", "1a", 0.2862, 0.5992, 0.6936], ["O", "1a", 0.3163, 0.4416, 0.3597], ["O", "1a", 0.3969, 0.2278, 0.6747], ["O", "1a", 0.4436, 0.0749, 0.354], ["O", "1a", 0.4725, 0.1635, 0.9811], ["O", "1a", 0.5074, 0.8576, 0.8767], ["O", "1a", 0.5357, 0.7502, 0.2789], ["O", "1a", 0.5816, 0.6678, 0.6145], ["O", "1a", 0.6076, 0.5138, 0.9248], ["O", "1a", 0.6816, 0.417, 0.2542], ["O", "1a", 0.6988, 0.2913, 0.6364], ["O", "1a", 0.7441, 0.9874, 0.5636], ["O", "1a", 0.777, 0.0915, 0.1902], ["O", "1a", 0.8136, 0.9446, 0.8689], ["O", "1a", 0.9042, 0.7136, 0.1715], ["O", "1a", 0.9418, 0.5673, 0.8504], ["O", "1a", 0.9678, 0.6764, 0.486]], "relaxed_in": "r²SCAN", "starting_structure": "a guess, made by putting other elements into another crystal's structure, and relaxing or resizing it with learned potentials"}, "ground_state": {"method": "r²SCAN", "program": "dft", "energy_above_hull_meV_per_atom": 0, "magnetic_order": "none"}, "run_times": {"this_property": ["HSE06 single point (38 atoms, 8 k-points): 48 s on 16 vCPUs (AMD EPYC).", "HSE06 DFPT permittivity and Born charges with their ground state (38 atoms, 8 k-points, further k-points of its own for the field's response): 2.2 min on 32 vCPUs (Intel Xeon).", "Together these used 84 vCPU-minutes."]}}